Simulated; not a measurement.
{"formula": "Ga2BiP", "space_group": "I-42d", "property": "orbital make-up of the electronic states", "method": {"name": "r²SCAN+rVV10, with Löwdin's projections of the states", "program": "our DFT code", "known_error": "In our tests on 61 crystals, our DFT code and VASP agreed within 0.05 eV on a centre and 1 point on a share nine times in ten, but another choice of orbitals often changes a share by 10 to 60% of itself, and typically moves a centre by 0.1 eV, or by 0.3 for an early metal's d and 0.7 for a metal's p."}, "notes": ["Our DFT code projects the states on free atoms' orbitals, made orthogonal by Löwdin's method, and our own script averages over energy, so counts and shares are approximate.", "A shell's centre is the mean energy of the middle 80% of its filled states, over all its element's atoms, and its marks are the means around their 10% and 90% points. Its count includes its share of the bonds, so a formally empty shell has one too.", "Energies are from the valence-band top, and states are counted down to −17 eV. A shell may have gaps between its marks, so its centre is a mean and needn't be a level. Weight in a distant band can pull a mark far out, and the centre too.", "The shares of the highest filled and the lowest empty state are means over any states that are degenerate with them. Those within 0.3 eV can differ, since a flatter band nearby can outweigh that state.", "The rest of the states lies in shells that aren't named, such as most elements' outer s, or in no orbital, as between the atoms.", "These states are calculated without spin–orbit coupling, which would split Bi 6p, and could mix or swap the make-up of the band edges.", "The remaining notes are on the crystal's structure and ground state.", "Without spin–orbit coupling, the gap in r²SCAN+rVV10 of a compound of Pb, Bi or Po can be far wider than the real one, as it is in PbTe and Bi₂Te₃.", "With spin–orbit coupling a gap in r²SCAN+rVV10 is usually too narrow, so it needn't be nearer the real one than the gap without."], "caution": "Some of these results are doubtful; see the notes after them.", "structure": {"cell": {"a": 5.877, "c": 11.577}, "sites": [["Ga", "8d", 0.298, 0.25, 0.125], ["Bi", "4a", 0, 0, 0], ["P", "4b", 0, 0, 0.5]], "relaxed_in": "r²SCAN+rVV10", "starting_structure": "a calculated one from the Alexandria database"}, "values": {"filled_shells": {"Ga 4s": {"electrons_per_atom": 1.1, "centre_eV": -7.06, "lower_mark_eV": -11.9, "upper_mark_eV": -3.4}, "Ga 4p": {"electrons_per_atom": 1.9, "centre_eV": null, "lower_mark_eV": null, "upper_mark_eV": -1.1}, "Bi 6s": {"electrons_per_atom": 1.5, "centre_eV": -11.0, "lower_mark_eV": -12.3, "upper_mark_eV": -7.2}, "Bi 6p": {"electrons_per_atom": 3.3, "centre_eV": -2.62, "lower_mark_eV": -6.5, "upper_mark_eV": -0.8}, "P 3p": {"electrons_per_atom": 3.7, "centre_eV": -3.88, "lower_mark_eV": -6.8, "upper_mark_eV": -1.4}}, "shares_within_0.3_eV_of_the_valence_band_top_percent": {"Bi 6p": 45, "P 3p": 29, "Ga 4p": 24, "Ga 4s": 1, "the rest": 2}, "shares_within_0.3_eV_of_the_conduction_band_bottom_percent": {"Ga 4s": 53, "Bi 6s": 14, "P 3p": 5, "Bi 6p": 5, "Ga 4p": 3, "the rest": 21}, "shares_of_the_highest_filled_state_percent": {"Bi 6p": 45, "P 3p": 29, "Ga 4p": 24, "the rest": 3}, "shares_of_the_lowest_empty_state_percent": {"Ga 4s": 60, "Bi 6s": 16, "the rest": 24}}, "ground_state": {"method": "r²SCAN+rVV10", "program": "our DFT code", "energy_above_hull_meV_per_atom": 57, "magnetic_order": "none"}, "notes_on_the_results": {"notes": ["Part of Ga 4p lies far down, among the s bands, which pull its lower mark down to −11.4 eV, and can pull its centre too, which comes out at −4.40 eV, so neither is given as a value.", "At the conduction-band bottom the band is so light that few k-points lie near it, so the shares within 0.3 eV of it may be off by 10 points."]}, "run_times": {"this_property": ["Our DFT code, r²SCAN+rVV10 single point with density of states (8 atoms, 6×6×6 k-mesh, 11×11×11 k-mesh for the density of states): 23 s on 16 vCPUs (AMD EPYC)."]}}